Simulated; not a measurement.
{"series": "Responses to fields and strains: Fluorite oxides with 1 Sc on cation sites and 1 H on anion sites, in a cell of 32 formula units, stress-free", "what_changes": "the host", "about": "These values are gathered from the members' own records, and the series may have further members that aren't given here. A pair of members is compared in the methods that have both. The methods disagree on it if two put it in opposite orders, each by more than any stated margin, and it's otherwise too close to tell if one is within that margin. Signs are counted likewise. A percentage is null where the mean size is within the margin. Agreement between methods doesn't show that they're right.", "quantities": [{"quantity": "the polar phase's mean static permittivity", "methods_and_checks": ["DFT, for one domain at 0 K, from structures that the learned potential PET-MAD proposed. Each functional has its own relaxations. Against measurements, the static permittivity of stress-free cells in r²SCAN+rVV10 had errors of −31 to +145% (8 values) in HfO2 and its alloys and −11 to +27% (6 values) in ZrO2 and its alloys."], "members": [{"member": "Hf0.5Zr0.5O2", "r²SCAN+rVV10": 22.7, "r²SCAN": 23.5, "PBEsol": 24.0, "LDA": 22.6, "HSE06": 22.5}, {"member": "HfO2", "r²SCAN+rVV10": 20.8, "r²SCAN": 21.4, "PBEsol": 22.1, "LDA": 20.9, "HSE06": 20.6}, {"member": "ZrO2", "r²SCAN+rVV10": 24.7, "r²SCAN": 25.5, "PBEsol": 26.0, "LDA": 24.2, "HSE06": 24.4}], "agreement": {"margin": 0.2, "all methods": {"on_each_member's_sign": {"agree": 3, "disagree": 0}, "on_each_pair's_order": {"agree": 3, "disagree": 0}}, "r²SCAN against r²SCAN+rVV10": {"on_each_member's_sign": {"agree": 3, "disagree": 0}, "on_each_pair's_order": {"agree": 3, "disagree": 0}, "mean_difference": 0.733, "mean_absolute_difference_as_percent_of_the_mean_size": 3.2, "mean_absolute_difference_in_changes_between_members_as_percent_of_their_mean_size": 5.1}, "PBEsol against r²SCAN+rVV10": {"on_each_member's_sign": {"agree": 3, "disagree": 0}, "on_each_pair's_order": {"agree": 3, "disagree": 0}, "mean_difference": 1.3, "mean_absolute_difference_as_percent_of_the_mean_size": 5.7, "mean_absolute_difference_in_changes_between_members_as_percent_of_their_mean_size": 0.0}, "LDA against r²SCAN+rVV10": {"on_each_member's_sign": {"agree": 3, "disagree": 0}, "on_each_pair's_order": {"agree": 3, "disagree": 0}, "mean_difference": -0.167, "mean_absolute_difference_as_percent_of_the_mean_size": 1.0, "mean_absolute_difference_in_changes_between_members_as_percent_of_their_mean_size": 15.4}, "HSE06 against r²SCAN+rVV10": {"on_each_member's_sign": {"agree": 3, "disagree": 0}, "on_each_pair's_order": {"agree": 3, "disagree": 0}, "mean_difference": -0.233, "mean_absolute_difference_as_percent_of_the_mean_size": 1.0, "mean_absolute_difference_in_changes_between_members_as_percent_of_their_mean_size": 2.6}}}, {"quantity": "the polar phase's e33, in C/m²", "methods_and_checks": ["DFT, for one domain at 0 K, from structures that the learned potential PET-MAD proposed. Each functional has its own relaxations. Signs are for an axis along the polarisation, as counted from the fluorite structure. This quantity wasn't checked against measurements in HfO2 or ZrO2."], "members": [{"member": "Hf0.5Zr0.5O2", "r²SCAN+rVV10": -1.43, "r²SCAN": -1.28, "PBEsol": -1.36, "LDA": -1.54, "HSE06": -1.26}, {"member": "HfO2", "r²SCAN+rVV10": -1.32, "r²SCAN": -1.2, "PBEsol": -1.27, "LDA": -1.4, "HSE06": -1.22}, {"member": "ZrO2", "r²SCAN+rVV10": -1.56, "r²SCAN": -1.38, "PBEsol": -1.47, "LDA": -1.69, "HSE06": -1.31}], "agreement": {"margin": 0.015, "all methods": {"on_each_member's_sign": {"agree": 3, "disagree": 0}, "on_each_pair's_order": {"agree": 3, "disagree": 0}}, "r²SCAN against r²SCAN+rVV10": {"on_each_member's_sign": {"agree": 3, "disagree": 0}, "on_each_pair's_order": {"agree": 3, "disagree": 0}, "mean_difference": 0.15, "mean_absolute_difference_as_percent_of_the_mean_size": 10.4, "mean_absolute_difference_in_changes_between_members_as_percent_of_their_mean_size": 25.0}, "PBEsol against r²SCAN+rVV10": {"on_each_member's_sign": {"agree": 3, "disagree": 0}, "on_each_pair's_order": {"agree": 3, "disagree": 0}, "mean_difference": 0.07, "mean_absolute_difference_as_percent_of_the_mean_size": 4.9, "mean_absolute_difference_in_changes_between_members_as_percent_of_their_mean_size": 16.7}, "LDA against r²SCAN+rVV10": {"on_each_member's_sign": {"agree": 3, "disagree": 0}, "on_each_pair's_order": {"agree": 3, "disagree": 0}, "mean_difference": -0.107, "mean_absolute_difference_as_percent_of_the_mean_size": 7.4, "mean_absolute_difference_in_changes_between_members_as_percent_of_their_mean_size": 20.8}, "HSE06 against r²SCAN+rVV10": {"on_each_member's_sign": {"agree": 3, "disagree": 0}, "on_each_pair's_order": {"agree": 3, "disagree": 0}, "mean_difference": 0.173, "mean_absolute_difference_as_percent_of_the_mean_size": 12.1, "mean_absolute_difference_in_changes_between_members_as_percent_of_their_mean_size": 62.5}}}, {"quantity": "the polar phase's d33 with its plane clamped, in pm/V", "methods_and_checks": ["DFT, for one domain at 0 K, from structures that the learned potential PET-MAD proposed. Each functional has its own relaxations. Signs are for an axis along the polarisation, as counted from the fluorite structure. This quantity wasn't checked against measurements in HfO2 or ZrO2."], "members": [{"member": "Hf0.5Zr0.5O2", "r²SCAN+rVV10": -3.69, "r²SCAN": -3.28, "PBEsol": -3.64, "LDA": -3.99, "HSE06": -3.12}, {"member": "HfO2", "r²SCAN+rVV10": -3.26, "r²SCAN": -2.94, "PBEsol": -3.27, "LDA": -3.49, "HSE06": -2.95}, {"member": "ZrO2", "r²SCAN+rVV10": -4.17, "r²SCAN": -3.65, "PBEsol": -4.06, "LDA": -4.53, "HSE06": -3.32}], "agreement": {"margin": 0.05, "all methods": {"on_each_member's_sign": {"agree": 3, "disagree": 0}, "on_each_pair's_order": {"agree": 3, "disagree": 0}}, "r²SCAN against r²SCAN+rVV10": {"on_each_member's_sign": {"agree": 3, "disagree": 0}, "on_each_pair's_order": {"agree": 3, "disagree": 0}, "mean_difference": 0.417, "mean_absolute_difference_as_percent_of_the_mean_size": 11.2, "mean_absolute_difference_in_changes_between_members_as_percent_of_their_mean_size": 22.0}, "PBEsol against r²SCAN+rVV10": {"on_each_member's_sign": {"agree": 3, "disagree": 0}, "on_each_pair's_order": {"agree": 3, "disagree": 0}, "mean_difference": 0.05, "mean_absolute_difference_as_percent_of_the_mean_size": 1.5, "mean_absolute_difference_in_changes_between_members_as_percent_of_their_mean_size": 13.2}, "LDA against r²SCAN+rVV10": {"on_each_member's_sign": {"agree": 3, "disagree": 0}, "on_each_pair's_order": {"agree": 3, "disagree": 0}, "mean_difference": -0.297, "mean_absolute_difference_as_percent_of_the_mean_size": 8.0, "mean_absolute_difference_in_changes_between_members_as_percent_of_their_mean_size": 14.3}, "HSE06 against r²SCAN+rVV10": {"on_each_member's_sign": {"agree": 3, "disagree": 0}, "on_each_pair's_order": {"agree": 3, "disagree": 0}, "mean_difference": 0.577, "mean_absolute_difference_as_percent_of_the_mean_size": 15.6, "mean_absolute_difference_in_changes_between_members_as_percent_of_their_mean_size": 59.3}}}, {"quantity": "the tetragonal phase's mean static permittivity", "methods_and_checks": ["DFT, for one domain at 0 K, from structures that the learned potential PET-MAD proposed. Each functional has its own relaxations. Against measurements, the static permittivity of stress-free cells in r²SCAN+rVV10 had errors of −31 to +145% (8 values) in HfO2 and its alloys and −11 to +27% (6 values) in ZrO2 and its alloys."], "members": [{"member": "Hf0.5Zr0.5O2", "r²SCAN+rVV10": 57.2, "r²SCAN": 73.4, "PBEsol": 60.7, "LDA": 44.8, "HSE06": 60.6}, {"member": "HfO2", "r²SCAN+rVV10": 76.5, "r²SCAN": 118.5, "PBEsol": 83.1, "LDA": 54.5, "HSE06": 81.5}, {"member": "ZrO2", "r²SCAN+rVV10": 47.2, "r²SCAN": 54.9, "PBEsol": 50.0, "LDA": 39.3, "HSE06": 50.9}], "agreement": {"margin": 0.5, "all methods": {"on_each_member's_sign": {"agree": 3, "disagree": 0}, "on_each_pair's_order": {"agree": 3, "disagree": 0}}, "r²SCAN against r²SCAN+rVV10": {"on_each_member's_sign": {"agree": 3, "disagree": 0}, "on_each_pair's_order": {"agree": 3, "disagree": 0}, "mean_difference": 22.0, "mean_absolute_difference_as_percent_of_the_mean_size": 36.4, "mean_absolute_difference_in_changes_between_members_as_percent_of_their_mean_size": 117.1}, "PBEsol against r²SCAN+rVV10": {"on_each_member's_sign": {"agree": 3, "disagree": 0}, "on_each_pair's_order": {"agree": 3, "disagree": 0}, "mean_difference": 4.3, "mean_absolute_difference_as_percent_of_the_mean_size": 7.1, "mean_absolute_difference_in_changes_between_members_as_percent_of_their_mean_size": 13.0}, "LDA against r²SCAN+rVV10": {"on_each_member's_sign": {"agree": 3, "disagree": 0}, "on_each_pair's_order": {"agree": 3, "disagree": 0}, "mean_difference": -14.1, "mean_absolute_difference_as_percent_of_the_mean_size": 23.4, "mean_absolute_difference_in_changes_between_members_as_percent_of_their_mean_size": 48.1}, "HSE06 against r²SCAN+rVV10": {"on_each_member's_sign": {"agree": 3, "disagree": 0}, "on_each_pair's_order": {"agree": 3, "disagree": 0}, "mean_difference": 4.03, "mean_absolute_difference_as_percent_of_the_mean_size": 6.7, "mean_absolute_difference_in_changes_between_members_as_percent_of_their_mean_size": 5.5}}}, {"quantity": "the monoclinic phase's mean static permittivity", "methods_and_checks": ["DFT, for one domain at 0 K, from structures that the learned potential PET-MAD proposed. Each functional has its own relaxations. Against measurements, the static permittivity of stress-free cells in r²SCAN+rVV10 had errors of −31 to +145% (8 values) in HfO2 and its alloys and −11 to +27% (6 values) in ZrO2 and its alloys."], "members": [{"member": "Hf0.5Zr0.5O2", "r²SCAN+rVV10": 18.3, "r²SCAN": 18.6, "PBEsol": 19.2, "LDA": 18.2, "HSE06": 17.9}, {"member": "HfO2", "r²SCAN+rVV10": 17.1, "r²SCAN": 17.4, "PBEsol": 18.0, "LDA": 17.2, "HSE06": 16.8}, {"member": "ZrO2", "r²SCAN+rVV10": 19.4, "r²SCAN": 19.8, "PBEsol": 20.3, "LDA": 19.2, "HSE06": 19.0}], "agreement": {"margin": 0.2, "all methods": {"on_each_member's_sign": {"agree": 3, "disagree": 0}, "on_each_pair's_order": {"agree": 3, "disagree": 0}}, "r²SCAN against r²SCAN+rVV10": {"on_each_member's_sign": {"agree": 3, "disagree": 0}, "on_each_pair's_order": {"agree": 3, "disagree": 0}, "mean_difference": 0.333, "mean_absolute_difference_as_percent_of_the_mean_size": 1.8, "mean_absolute_difference_in_changes_between_members_as_percent_of_their_mean_size": 4.3}, "PBEsol against r²SCAN+rVV10": {"on_each_member's_sign": {"agree": 3, "disagree": 0}, "on_each_pair's_order": {"agree": 3, "disagree": 0}, "mean_difference": 0.9, "mean_absolute_difference_as_percent_of_the_mean_size": 4.9, "mean_absolute_difference_in_changes_between_members_as_percent_of_their_mean_size": 0.0}, "LDA against r²SCAN+rVV10": {"on_each_member's_sign": {"agree": 3, "disagree": 0}, "on_each_pair's_order": {"agree": 3, "disagree": 0}, "mean_difference": -0.0667, "mean_absolute_difference_as_percent_of_the_mean_size": 0.7, "mean_absolute_difference_in_changes_between_members_as_percent_of_their_mean_size": 13.0}, "HSE06 against r²SCAN+rVV10": {"on_each_member's_sign": {"agree": 3, "disagree": 0}, "on_each_pair's_order": {"agree": 3, "disagree": 0}, "mean_difference": -0.367, "mean_absolute_difference_as_percent_of_the_mean_size": 2.0, "mean_absolute_difference_in_changes_between_members_as_percent_of_their_mean_size": 4.3}}}]}